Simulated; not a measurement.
{"formula": "Sr5Au4Sn", "space_group": "P4/mmm", "property": "relaxed structure and formation energy", "method": {"name": "r²SCAN", "program": "dft", "known_error": "On alloys and other crystals with few anions or none in our tests, it missed measured formation enthalpies by 0.05 eV per atom and volumes by 1.5% on average. Its competing phases and elements may have used any of our builds. Put on one zero, their energies agreed within 0.13 meV per atom in nine of ten, but about one magnetic run in fifty ended in another state."}, "notes": ["The values with spin–orbit coupling rest on a further run, with no atom moved. All the others leave it out.", "The hull is built from a list of measured and predicted phases of these elements, in the same method. Most of those were relaxed by a learned potential and then loosely by DFT, which in a few left the potential's cell as it was.", "In our tests the cohesive energies of 22 transition metals missed by 0.4 eV per atom on average, and a compound carries its elements' errors in proportion.", "The states at the Fermi level are averaged over about 0.1 eV.", "A label such as Sr1 counts that element's sites, in the structure's order.", "The formation energy is relative to fcc Sr (ferromagnetic in r²SCAN, unlike the real metal; the moments lower that metal by about 8 meV per Sr atom), fcc Au and grey Sn.", "Our list of phases has no other structure of this formula, so none was compared.", "r²SCAN puts grey tin, the reference for Sn, about 0.1 eV per atom too far below white tin, the metal (against the real difference in Mehl et al., arXiv:2010.07168). So a metal's formation energy can be about 0.1 eV too high for each Sn atom, as our fit to measured intermetallics also finds, with a wide scatter. That changes its energy above the hull only where elemental Sn is a competing phase."], "caution": "Some of these results are doubtful; see the notes after them.", "values": {"formation_energy_eV_per_atom": -0.751, "energy_above_hull_meV_per_atom": 65, "cohesive_energy_eV_per_atom": 3.34, "band_gap_eV": 0.0, "states_at_fermi_level_per_eV_per_atom": 0.6, "unenhanced_sommerfeld_coefficient_mJ_per_K2_per_mol_of_atoms": 1.41, "density_g_per_cm3": 7.8, "volume_Å3_per_atom": 28.61, "magnetic_order": "none", "formation_energy_with_spin_orbit_eV_per_atom": -0.745, "band_gap_with_spin_orbit_eV": 0.0, "states_at_fermi_level_with_spin_orbit_per_eV_per_atom": 0.61, "dimensions_of_bonding": 3, "is_polar": false, "nearest_neighbours_Å": {"Sr–Au": 3.28, "Sr–Sn": 3.48}, "neighbours": {"Sr1": "8 Au at 3.29 Å and 6 Sr (2 at 3.80 and 4 at 3.82 Å)", "Sr2": "8 Au (4 at 3.28 and 4 at 3.31 Å) and 6 Sr (1 at 3.80 and 5 at 3.82 Å)", "Sr3": "4 Au at 3.33 Å, 4 Sn at 3.48 Å and 5 Sr at 3.82 Å", "Au1": "8 Sr (4 at 3.29 and 4 at 3.31 Å)", "Au2": "8 Sr (4 at 3.28 and 4 at 3.33 Å)", "Sn": "8 Sr at 3.48 Å"}, "shortest_distances_of_other_pairs_Å": {"Au–Au": 3.76, "Sn–Sn": 3.82}, "lowest_mixture_of_other_formulas": [{"formula": "SrAu", "space_group": "P2_1/m", "share_of_atoms": 0.8, "formation_energy_eV_per_atom": -0.822, "structure_is_from": "the Materials Project"}, {"formula": "SrSn", "space_group": "Cmcm", "share_of_atoms": 0.2, "formation_energy_eV_per_atom": -0.795, "structure_is_from": "the Materials Project"}], "energy_above_that_mixture_meV_per_atom": 65}, "structure": {"cell": {"a": 3.817, "c": 19.637}, "sites": [["Sr", "1a", 0, 0, 0], ["Sr", "2g", 0, 0, 0.1934], ["Sr", "2g", 0, 0, 0.3877], ["Au", "2h", 0.5, 0.5, 0.0957], ["Au", "2h", 0.5, 0.5, 0.2887], ["Sn", "1d", 0.5, 0.5, 0.5]], "relaxed_in": "r²SCAN", "before_relaxation": {"source": "a guess, made by putting other elements into a known structure and scaling its cell", "space_group": "P4/mmm", "cell": {"a": 3.833, "c": 19.793}, "sites": [["Sr", "1a", 0, 0, 0], ["Sr", "2g", 0, 0, 0.184], ["Sr", "2g", 0, 0, 0.3665], ["Au", "2h", 0.5, 0.5, 0.0921], ["Au", "2h", 0.5, 0.5, 0.2774], ["Sn", "1d", 0.5, 0.5, 0.5]]}}, "notes_on_the_results": {"notes": ["DFT reaches this structure both by itself and after a learned potential has taken the relaxation's first steps. No distortion of lower symmetry was looked for, except any that an order of spins or orbitals brings, so the crystal may be unstable against one.", "The crystal's relaxation moved far from the starting structure.", "No lower state came from starting with parallel or opposed spins."]}, "run_times": {"relaxation_and_ground_state": ["The learned potential PET-MAD, first guess at the structure, which DFT may not use (10 atoms): 16 s on 4 vCPUs (AMD EPYC).", "r²SCAN single point, 11 runs (10 atoms): from 9 s (128 k-points, light settings) to 21 s (36 k-points, spin-polarised) on 4 vCPUs (AMD EPYC), summing to 2.7 min.", "r²SCAN single point, 4 runs (20 atoms, spin-polarised, light settings): from 10 s (64 k-points) to 17 s (98 k-points) on 16 vCPUs (AMD EPYC), summing to 54 s.", "r²SCAN relaxation (10 atoms, 128 k-points, 5 steps): 15 s on 16 vCPUs (AMD EPYC).", "r²SCAN relaxation (10 atoms, 50 k-points, 5 steps): 17 s on 4 vCPUs (AMD EPYC).", "r²SCAN single point with band energies (10 atoms, 162 k-points, bands at 111 k-points): 13 s on 16 vCPUs (AMD EPYC).", "r²SCAN single point with density of states (10 atoms, 98 k-points, 784-point k-mesh for the density of states): 10 s on 16 vCPUs (AMD EPYC).", "r²SCAN+SOC single point with density of states (10 atoms, 98 k-points, 784-point k-mesh for the density of states): 33 s on 16 vCPUs (AMD EPYC).", "Together these used 46 vCPU-minutes."]}}